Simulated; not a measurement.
{"series": "On fluorinated α-Al₂O₃(0001), with 15.3 F per nm², SiL₄ hands one L to one Al atom, and leaves with one of the surface's halogen atoms", "what_changes": "the ligand L", "about": "These values are gathered from the members' own records, and the series may have further members that aren't given here. A pair of members is compared in the methods that have both. The methods disagree on it if two put it in opposite orders, each by more than any stated margin, and it's otherwise too close to tell if one is within that margin. Signs are counted likewise. A percentage is null where the mean size is within the margin. Agreement between methods doesn't show that they're right.", "quantities": [{"quantity": "the adsorption energy, in eV", "methods_and_checks": ["A model of a step in thermal atomic layer etching. Materials and reagents are varied systematically, so this pair needn't be a known or workable etch. A star marks what is bound to the surface. Each gas is the one written molecule, though some would condense or form dimers, as those of Al and Ga do strongly. Plane-wave PAW DFT on slabs in the DFT code, with no zero-point terms. A learned potential proposed the structures, r²SCAN+rVV10 converged them, and any other method is a single point on those. This sort missed our check against the temperatures at which chlorosilanes begin to exchange Cl for F on fluoride powders, which tests only an order. Over 14 cases, the path's highest point over the free reagent in r²SCAN+rVV10 put 16 of 22 like pairs (73%) in the measured order, where the mark was 75% and chance gives 50%. No other reagent or sort of surface was tested. Si(CH₃)₄, which doesn't react, lay above SiCl₄ on 5 of the 5 fluorides that have both values, where the mark was 5 of 6. No single step's measured barrier was found. RPBE has no dispersion term, so can put a state that dispersion binds, as it does a large adsorbed molecule, far too high. The methods' agreement is therefore also counted without it. A search with twice the effort and another seed led DFT to a highest saddle or a product over 0.1 eV lower in 8 of 28 repeated cases (by up to 1.19 eV), and to another sort of outcome in 3. On bare oxides alone, it found a lower one in 4 of 7. "], "members": [{"member": "Br", "note": "F* + SiBr₄ → Br* + SiFBr₃. Its own record lists a doubt.", "r²SCAN+rVV10": -0.36, "HSE06-D3(BJ)": -0.55, "rev-vdW-DF2": -0.31, "RPBE": 0.19, "ωB97M-V": -0.39}, {"member": "CH₃", "note": "F* + Si(CH₃)₄ → CH₃* + SiF(CH₃)₃. Its own record lists a doubt.", "r²SCAN+rVV10": -0.27, "HSE06-D3(BJ)": -0.37, "rev-vdW-DF2": -0.24, "RPBE": 0.16, "ωB97M-V": -0.3}, {"member": "Cl", "note": "F* + SiCl₄ → Cl* + SiFCl₃. Its own record lists a doubt.", "r²SCAN+rVV10": -0.32, "HSE06-D3(BJ)": -0.44, "rev-vdW-DF2": -0.27, "RPBE": 0.19, "ωB97M-V": -0.35}], "agreement": {"margin": 0.03, "all methods but RPBE": {"on_each_member's_sign": {"agree": 3, "disagree": 0}, "on_each_pair's_order": {"agree": 2, "disagree": 0, "too_close_to_tell": 1}}, "all methods": {"on_each_member's_sign": {"agree": 0, "disagree": 3}, "on_each_pair's_order": {"agree": 0, "disagree": 0, "too_close_to_tell": 3}}, "HSE06-D3(BJ) against r²SCAN+rVV10": {"on_each_member's_sign": {"agree": 3, "disagree": 0}, "on_each_pair's_order": {"agree": 3, "disagree": 0}, "mean_difference": -0.137, "mean_absolute_difference_as_percent_of_the_mean_size": 43.2, "mean_absolute_difference_in_changes_between_members_as_percent_of_their_mean_size": 100.0}, "rev-vdW-DF2 against r²SCAN+rVV10": {"on_each_member's_sign": {"agree": 3, "disagree": 0}, "on_each_pair's_order": {"agree": 2, "disagree": 0, "too_close_to_tell": 1}, "mean_difference": 0.0433, "mean_absolute_difference_as_percent_of_the_mean_size": 13.7, "mean_absolute_difference_in_changes_between_members_as_percent_of_their_mean_size": 22.2}, "ωB97M-V against r²SCAN+rVV10": {"on_each_member's_sign": {"agree": 3, "disagree": 0}, "on_each_pair's_order": {"agree": 3, "disagree": 0}, "mean_difference": -0.03, "mean_absolute_difference_as_percent_of_the_mean_size": 9.5, "mean_absolute_difference_in_changes_between_members_as_percent_of_their_mean_size": 0.0}, "RPBE against r²SCAN+rVV10": {"on_each_member's_sign": {"agree": 0, "disagree": 3}, "on_each_pair's_order": {"agree": 0, "disagree": 0, "too_close_to_tell": 3}, "mean_difference": 0.497, "mean_absolute_difference_as_percent_of_the_mean_size": 156.8, "mean_absolute_difference_in_changes_between_members_as_percent_of_their_mean_size": 133.3}}}, {"quantity": "the reaction energy, in eV", "methods_and_checks": ["A model of a step in thermal atomic layer etching. Materials and reagents are varied systematically, so this pair needn't be a known or workable etch. A star marks what is bound to the surface. Each gas is the one written molecule, though some would condense or form dimers, as those of Al and Ga do strongly. Plane-wave PAW DFT on slabs in the DFT code, with no zero-point terms. A learned potential proposed the structures, r²SCAN+rVV10 converged them, and any other method is a single point on those. This sort missed our check against the temperatures at which chlorosilanes begin to exchange Cl for F on fluoride powders, which tests only an order. Over 14 cases, the path's highest point over the free reagent in r²SCAN+rVV10 put 16 of 22 like pairs (73%) in the measured order, where the mark was 75% and chance gives 50%. No other reagent or sort of surface was tested. Si(CH₃)₄, which doesn't react, lay above SiCl₄ on 5 of the 5 fluorides that have both values, where the mark was 5 of 6. No single step's measured barrier was found. RPBE has no dispersion term, so can put a state that dispersion binds, as it does a large adsorbed molecule, far too high. The methods' agreement is therefore also counted without it. A search with twice the effort and another seed led DFT to a highest saddle or a product over 0.1 eV lower in 8 of 28 repeated cases (by up to 1.19 eV), and to another sort of outcome in 3. On bare oxides alone, it found a lower one in 4 of 7. "], "members": [{"member": "Br", "note": "F* + SiBr₄ → Br* + SiFBr₃. The surface after is in the lowest form that was found with the ligand on that atom, and not the path's own. Its own record lists a doubt.", "r²SCAN+rVV10": 0.89, "rev-vdW-DF2": 0.92, "RPBE": 1.16, "HSE06-D3(BJ)": 0.76, "ωB97M-V": 0.8}, {"member": "CH₃", "note": "F* + Si(CH₃)₄ → CH₃* + SiF(CH₃)₃. The surface after is in the lowest form that was found with the ligand on that atom, and not the path's own. Its own record lists a doubt.", "r²SCAN+rVV10": 1.32, "rev-vdW-DF2": 1.27, "RPBE": 1.45, "HSE06-D3(BJ)": 1.24, "ωB97M-V": 1.27}, {"member": "Cl", "note": "F* + SiCl₄ → Cl* + SiFCl₃. The surface after is in the lowest form that was found with the ligand on that atom, and not the path's own. Its own record lists a doubt.", "r²SCAN+rVV10": 0.61, "rev-vdW-DF2": 0.62, "RPBE": 0.83, "HSE06-D3(BJ)": 0.52, "ωB97M-V": 0.55}], "agreement": {"margin": 0.03, "all methods but RPBE": {"on_each_member's_sign": {"agree": 3, "disagree": 0}, "on_each_pair's_order": {"agree": 3, "disagree": 0}}, "all methods": {"on_each_member's_sign": {"agree": 3, "disagree": 0}, "on_each_pair's_order": {"agree": 3, "disagree": 0}}, "rev-vdW-DF2 against r²SCAN+rVV10": {"on_each_member's_sign": {"agree": 3, "disagree": 0}, "on_each_pair's_order": {"agree": 3, "disagree": 0}, "mean_difference": -0.00333, "mean_absolute_difference_as_percent_of_the_mean_size": 3.2, "mean_absolute_difference_in_changes_between_members_as_percent_of_their_mean_size": 11.3}, "HSE06-D3(BJ) against r²SCAN+rVV10": {"on_each_member's_sign": {"agree": 3, "disagree": 0}, "on_each_pair's_order": {"agree": 3, "disagree": 0}, "mean_difference": -0.1, "mean_absolute_difference_as_percent_of_the_mean_size": 10.6, "mean_absolute_difference_in_changes_between_members_as_percent_of_their_mean_size": 7.0}, "ωB97M-V against r²SCAN+rVV10": {"on_each_member's_sign": {"agree": 3, "disagree": 0}, "on_each_pair's_order": {"agree": 3, "disagree": 0}, "mean_difference": -0.0667, "mean_absolute_difference_as_percent_of_the_mean_size": 7.1, "mean_absolute_difference_in_changes_between_members_as_percent_of_their_mean_size": 5.6}, "RPBE against r²SCAN+rVV10": {"on_each_member's_sign": {"agree": 3, "disagree": 0}, "on_each_pair's_order": {"agree": 3, "disagree": 0}, "mean_difference": 0.207, "mean_absolute_difference_as_percent_of_the_mean_size": 22.0, "mean_absolute_difference_in_changes_between_members_as_percent_of_their_mean_size": 19.7}}}]}